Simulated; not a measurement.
{"formula": "Tl2Sr3Br8", "space_group": "C2/m", "property": "electric field gradients and quadrupole couplings", "method": {"name": "r²SCAN+rVV10", "program": "dft", "known_error": "In our tests on 74 crystals, 83 quadrupole couplings of various elements lay typically 10% from the measured ones, and within 25% four times in five, though small ones can be far off."}, "notes": ["The gradients are for atoms at rest. Vzz is the tensor's principal value of largest size. A coupling is the size of eQVzz/h, for the isotope's tabulated quadrupole moment Q (Stone, IAEA, INDC(NDS)-0833, 2021). A site's number counts its element's sites in the structure's order.", "Spin–orbit coupling is left out, which can move the gradients at and beside Tl. In our tests it moved some heavy elements' by next to nothing, and Bi's in Bi₂Se₃ by over half.", "We haven't compared a gradient at Tl with measurement, so the known error doesn't cover it.", "The remaining notes are on the crystal's structure and ground state.", "Without spin–orbit coupling, the gap in r²SCAN+rVV10 of a halide of Tl or Pb is typically about 10% too narrow.", "With spin–orbit coupling a gap in r²SCAN+rVV10 is usually too narrow, so it needn't be nearer the real one than the gap without."], "values": {"sites": {"Tl": {"Vzz_1e21_V_per_m2": -3.53, "asymmetry": 0.48}, "Sr1": {"Vzz_1e21_V_per_m2": 2.31, "asymmetry": 0.74, "isotope": "87Sr", "quadrupole_coupling_size_MHz": 17.0, "highest_NQR_line_MHz": 2.71}, "Sr2": {"Vzz_1e21_V_per_m2": 1.25, "asymmetry": 0.46, "isotope": "87Sr", "quadrupole_coupling_size_MHz": 9.23, "highest_NQR_line_MHz": 1.51}, "Br1": {"Vzz_1e21_V_per_m2": -3.41, "asymmetry": 0.65, "Vzz_axis": "at 89° to its shortest bond (to Sr)", "isotope": "79Br", "quadrupole_coupling_size_MHz": 25.5, "highest_NQR_line_MHz": 13.6}, "Br2": {"Vzz_1e21_V_per_m2": -6.54, "asymmetry": 0.55, "Vzz_axis": "at 78° to its shortest bond (to Sr)", "isotope": "79Br", "quadrupole_coupling_size_MHz": 48.9, "highest_NQR_line_MHz": 25.6}, "Br3": {"Vzz_1e21_V_per_m2": 3.27, "asymmetry": 0.74, "Vzz_axis": "towards a neighbouring Tl", "isotope": "79Br", "quadrupole_coupling_size_MHz": 24.4, "highest_NQR_line_MHz": 13.3}}}, "structure": {"cell": {"a": 15.913, "b": 8.983, "c": 7.696, "beta": 109.54}, "sites": [["Tl", "4i", 0.2702, 0, 0.8416], ["Sr", "2a", 0, 0, 0], ["Sr", "4h", 0, 0.2595, 0.5], ["Br", "4i", 0.1078, 0, 0.4121], ["Br", "4i", 0.3805, 0, 0.5537], ["Br", "8j", 0.114, 0.2316, 0.9024]], "relaxed_in": "r²SCAN+rVV10", "starting_structure": "a calculated one from the Alexandria database"}, "ground_state": {"method": "r²SCAN+rVV10", "program": "dft", "energy_above_hull_meV_per_atom": 83, "magnetic_order": "none"}, "notes_on_the_results": {"notes": ["By Löwdin's projections, Br1's p orbital along the axis of Vzz holds 1.83 electrons, and the two across it 1.80 each on average; Br2's p orbital along the axis of Vzz holds 1.87 electrons, and the two across it 1.79 each on average; Br3's p orbital along the axis of Vzz holds 1.78 electrons, and the two across it 1.82 each on average. These counts move charge from anions to cations, so they compare only between sites with like neighbours, and to about 0.03 electron. In our tests an imbalance of under 0.2 electron followed the gradient poorly."]}, "run_times": {"this_property": ["r²SCAN+rVV10 single point with electric field gradients (13 atoms, 84 k-points): 10 s on 16 vCPUs (Intel Xeon).", "r²SCAN+rVV10 single point (13 atoms, 84 k-points): 15 s on 16 vCPUs (Intel Xeon).", "Together these used 6.7 vCPU-minutes."]}}